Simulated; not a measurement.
{"formula": "Na6RuF12", "space_group": "P-1", "property": "relaxed structure and formation energy", "method": {"name": "r²SCAN", "program": "dft", "known_error": "On oxides and halides in our tests, it missed measured formation enthalpies by 0.07 eV per atom and volumes by 1% on average. Its competing phases and elements may have used any of our builds. Put on one zero, their energies agreed within 0.13 meV per atom in nine of ten, but about one magnetic run in fifty ended in another state."}, "notes": ["The hull is built from a list of measured and predicted phases of these elements, in the same method. Most of those were relaxed by a learned potential and then loosely by DFT, which in a few left the potential's cell as it was.", "In our tests the cohesive energies of 22 transition metals missed by 0.4 eV per atom on average, and a compound carries its elements' errors in proportion.", "A label such as Na1 counts that element's sites, in the structure's order.", "The formation energy is relative to bcc Na, hcp Ru and F₂ molecules.", "Our list of phases has no other structure of this formula, so none was compared.", "The calculation leaves out spin–orbit coupling, which is strong on Ru, and can change or remove the moments, and with them the order and any gap.", "r²SCAN can choose the wrong magnetic order, or give one to a crystal that really has none."], "caution": "Some of these results are doubtful; see the notes after them.", "values": {"formation_energy_eV_per_atom": -2.48, "energy_above_hull_meV_per_atom": 56, "cohesive_energy_eV_per_atom": 3.71, "band_gap_eV": 1.01, "gap_is_direct": false, "least_direct_gap_eV": 1.02, "density_g_per_cm3": 3.0, "volume_Å3_per_atom": 13.6, "magnetic_order": "ferromagnetic", "kind_of_order_is_decided_in_this_method": false, "net_moment_μB_per_formula_unit": 4.0, "dimensions_of_bonding": 3, "is_polar": false, "nearest_neighbours_Å": {"Ru–F": 1.87, "F–F": 2.01, "Na–F": 2.15}, "neighbours": {"Na1": "6 F at 2.15 to 2.57 Å [1 more F at 3.07 Å]", "Na2": "7 F (6 at 2.15 to 2.54 and 1 at 3.05 Å) [1 more F at 3.57 Å]", "Na3": "7 F at 2.17 to 2.71 Å", "Ru": "6 F at 1.87 Å [RuF₆ octahedron, angles 87 to 93°]", "F1": "1 Ru at 1.87 Å and 3 Na (1 at 2.44, 1 at 2.57 and 1 at 3.05 Å)", "F2 and F4": "1 Ru at 1.87 Å and 2 Na at 2.39 to 2.71 Å", "F3": "5 Na at 2.21 to 2.48 Å", "F5": "4 Na (2 at 2.15 and 2 at 2.17 Å)", "F6": "1 F at 2.01 Å and 4 Na at 2.33 to 2.44 Å"}, "shortest_distances_of_other_pairs_Å": {"Na–Na": 2.95, "Na–Ru": 3.45}, "lowest_mixture_of_other_formulas": [{"formula": "NaF", "space_group": "Fm-3m", "share_of_atoms": 0.526, "formation_energy_eV_per_atom": -2.951, "structure_is_from": "the Materials Project"}, {"formula": "NaRuF6", "space_group": "R-3", "share_of_atoms": 0.421, "formation_energy_eV_per_atom": -2.326, "structure_is_by_analogy": true}, {"formula": "F2", "space_group": "C2/c", "share_of_atoms": 0.053, "formation_energy_eV_per_atom": -0.048, "structure_is_from": "the Materials Project"}], "energy_above_that_mixture_meV_per_atom": 56}, "structure": {"cell": {"a": 6.225, "b": 6.259, "c": 6.953, "alpha": 73.63, "beta": 83.84, "gamma": 89.57}, "sites": [["Na", "2i", 0.1069, 0.3585, 0.3822], ["Na", "2i", 0.3521, 0.639, 0.8436], ["Na", "2i", 0.4642, 0.7457, 0.353], ["Ru", "1a", 0, 0, 0], ["F", "2i", 0.0188, 0.2726, 0.0591], ["F", "2i", 0.059, 0.8658, 0.2645], ["F", "2i", 0.2357, 0.5212, 0.6007], ["F", "2i", 0.2949, 0.0161, 0.9091], ["F", "2i", 0.3566, 0.5511, 0.1655], ["F", "2i", 0.4122, 0.1078, 0.4051]], "relaxed_in": "r²SCAN", "before_relaxation": {"source": "a calculated one from the Alexandria database", "space_group": "R-3", "cell": {"a": 10.155, "c": 9.645}, "sites": [["Na", "18f", 0.0218, 0.2339, 0.6325], ["Ru", "3a", 0, 0, 0], ["F", "18f", 0.0186, 0.2261, 0.3955], ["F", "18f", 0.0295, 0.1666, 0.8876]]}}, "notes_on_the_results": {"notes": ["DFT reaches this structure both by itself and after a learned potential has taken the relaxation's first steps. No distortion of lower symmetry was looked for, except any that an order of spins or orbitals brings, so the crystal may be unstable against one.", "The crystal's relaxation began in space group R-3 with 19 atoms in the primitive cell, and didn't keep that symmetry.", "Through its 6 F, Na1 shares edges with 7 Na, and corners with 3 Na (Na–F–Na 134 to 173°) and 2 Ru. Through its 7 F, Na2 shares edges with 8 Na and 1 Ru, and corners with 2 Na and 1 Ru. Through its 7 F, Na3 shares edges with 8 Na, and corners with 3 Na and 2 Ru. Through its 6 F, Ru shares edges with 2 Na, and corners with 10 Na.", "The magnetic order is undecided, since the lowest states are too close to rank with confidence.", "The starting structure's symmetry leaves electrons in a partly filled degenerate level, so strains that split it were tried too, and led to this state.", "The band gap is indirect, from the zone-boundary point k = (0.5, 0.5, 0.5) to the zone-boundary point k = (0, 0, 0.5). Both edges of the gap belong to the minority spin. The least direct gap within one spin lies at the zone-boundary point k = (0, 0, 0.5). Here k is in the reciprocal axes of the conventional cell.", "Without a U, the gap in r²SCAN of a compound with moments on an open d shell can be several times too narrow."]}, "run_times": {"relaxation_and_ground_state": ["The learned potential PET-MAD, first guess at the structure, which DFT may not use (19 atoms): 13 s on 4 vCPUs (Intel Xeon).", "r²SCAN single point, 4 runs (19 atoms): from 13 s (81 k-points, light settings) to 26 s (54 k-points, spin-polarised) on 4 vCPUs (Intel Xeon), summing to 80 s.", "r²SCAN single point, 24 runs (spin-polarised): from 3 s (19 atoms, 48 k-points, light settings) to 7.5 min (76 atoms, 128 k-points) on 16 vCPUs, summing to 15 min.", "r²SCAN relaxation, 6 runs (spin-polarised): from 5 s (19 atoms, 36 k-points, 2 steps) to 4.3 min (76 atoms, 48 k-points, 22 steps) on 16 vCPUs, summing to 10 min.", "r²SCAN single point with band energies, 2 runs (19 atoms, 150 k-points, spin-polarised): 34 s (bands at 104 k-points) and 95 s (bands at 156 k-points) on 16 vCPUs (Intel Xeon).", "Together these used 7.4 vCPU-hours."]}}